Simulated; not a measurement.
{"formula": "Cu4Au3Zn4", "space_group": "Immm", "property": "electric field gradients and quadrupole couplings", "method": {"name": "r²SCAN", "program": "dft", "known_error": "These runs use's own PAW data, which differ from the ground state's."}, "notes": ["The gradients are for atoms at rest. Vzz is the tensor's principal value of largest size. A coupling is the size of eQVzz/h, for the isotope's tabulated quadrupole moment Q (Stone, IAEA, INDC(NDS)-0833, 2021). A site's number counts its element's sites in the structure's order.", "Spin–orbit coupling is left out, which can move the gradients at and beside Au. In our tests it moved some heavy elements' by next to nothing, and Bi's in Bi₂Se₃ by over half."], "caution": "Some of these results are doubtful; see the notes after them.", "structure": {"cell": {"a": 2.923, "b": 3.319, "c": 31.482}, "sites": [["Cu", "4i", 0, 0, 0.0898], ["Cu", "4i", 0, 0, 0.2703], ["Au", "2a", 0, 0, 0], ["Au", "4i", 0, 0, 0.3605], ["Zn", "4i", 0, 0, 0.189], ["Zn", "4i", 0, 0, 0.4492]], "relaxed_in": "r²SCAN", "starting_structure": "a calculated one from the Alexandria database"}, "values": {"sites": {"Cu1": {"Vzz_1e21_V_per_m2": -0.86, "asymmetry": 1.0, "isotope": "63Cu", "quadrupole_coupling_size_MHz": 4.56, "highest_NQR_line_MHz": 2.63}, "Cu2": {"Vzz_1e21_V_per_m2": 0.7, "asymmetry": 0.98, "isotope": "63Cu", "quadrupole_coupling_size_MHz": 3.74, "highest_NQR_line_MHz": 2.15}, "Au1": {"Vzz_1e21_V_per_m2": 12.1, "asymmetry": 0.71, "Vzz_axis": "along b", "isotope": "197Au", "quadrupole_coupling_size_MHz": 160, "highest_NQR_line_MHz": 86.2}, "Au2": {"Vzz_1e21_V_per_m2": 10.1, "asymmetry": 0.56, "Vzz_axis": "along b", "isotope": "197Au", "quadrupole_coupling_size_MHz": 133, "highest_NQR_line_MHz": 70.0}, "Zn1": {"Vzz_1e21_V_per_m2": -1.01, "asymmetry": 0.26, "isotope": "67Zn", "quadrupole_coupling_size_MHz": 2.97, "highest_NQR_line_MHz": 0.878}, "Zn2": {"Vzz_1e21_V_per_m2": null}}}, "ground_state": {"method": "r²SCAN", "program": "dft", "energy_above_hull_meV_per_atom": 20, "magnetic_order": "none"}, "notes_on_the_results": {"notes": ["In 10²¹ V/m², Vzz comes out as −0.06 (asymmetry 0.97) at Zn2. That isn't given as a value, since it changes much with the k-points.", "At Au1, a coarser mesh of k-points changes the gradient by 7%.", "At Au2, a coarser mesh of k-points changes the gradient by 12%.", "By Löwdin's projections in the DFT code, Au1's d orbitals hold 9.78 electrons, and dxy + dx²−y² − (dxz + dyz)/2 − dz² is −0.01, with z along the axis of Vzz; Au2's d orbitals hold 9.77 electrons, and dxy + dx²−y² − (dxz + dyz)/2 − dz² is −0.01, with z along the axis of Vzz. These counts move charge from anions to cations, so they compare only between sites with like neighbours, and to about 0.03 electron. A positive imbalance makes Vzz more positive, but uneven p orbitals, which aren't counted, often outweigh it.", "The gradient at Au1 and Au2 is less sure than the known error says. Those of linear gold(I) were 11 to 38% too small, and those of square-planar gold(III) up to 1.9 mm/s off, most of all where the measured one is near zero.", "At Cu1, Cu2 and Zn1, a coarser mesh of k-points may change the gradient by up to a quarter, or by 0.04 × 10²¹ V/m² where it is small.", "Where the asymmetry is near 1, Vzz's sign and axis say little."]}, "run_times": {"this_property": ["r²SCAN single point with electric field gradients (11 atoms, 1,536 k-points): 64 s on 4 vCPUs (Intel Xeon).", "r²SCAN single point with electric field gradients on a coarser k-mesh as a check (11 atoms, 648 k-points): 61 s on 4 vCPUs (Intel Xeon).", "r²SCAN single point (11 atoms, 648 k-points): 76 s on 4 vCPUs (AMD EPYC).", "Together these used 13 vCPU-minutes."]}}